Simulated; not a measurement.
{"formula": "Sc8InAl2", "space_group": "Immm", "property": "orbital make-up of the electronic states", "method": {"name": "r²SCAN, with Löwdin's projections of the states", "program": "our DFT code", "known_error": "In our tests on 61 crystals, our DFT code and VASP agreed within 0.05 eV on a centre and 1 point on a share nine times in ten, but another choice of orbitals often changes a share by 10 to 60% of itself, and typically moves a centre by 0.1 eV, or by 0.3 for an early metal's d and 0.7 for a metal's p."}, "notes": ["Our DFT code projects the states on free atoms' orbitals, made orthogonal by Löwdin's method, and our own script averages over energy, so counts and shares are approximate.", "A shell's centre is the mean energy of the middle 80% of its filled states, over all its element's atoms, and its marks are the means around their 10% and 90% points. Its count includes its share of the bonds, so a formally empty shell has one too.", "Energies are from the Fermi level, and states are counted down to −17 eV. A shell may have gaps between its marks, so its centre is a mean and needn't be a level. Weight in a distant band can pull a mark far out, and the centre too.", "Densities of states are of both spins, and are converged to about 5%, except beside narrow peaks and in dips. Those at the Fermi level are averaged over about 0.1 eV, so beside a steep edge they take in its tail.", "The rest of the states lies in shells that aren't named, such as most elements' outer s, or in no orbital, as between the atoms. Most metals' empty p shells aren't projected on, so their neighbours' counts and shares take in part of that weight.", "The d shell of Sc is wide enough to take in part of the neighbours' states, so its weight in the filled states and at the Fermi level can be too high.", "These states are calculated without spin–orbit coupling, which would split In 5p.", "The remaining notes are on the crystal's structure and ground state.", "r²SCAN can give a metal moments that are too large, or that the real one lacks, and can choose the wrong order."], "values": {"filled_shells": {"Sc 3d": {"electrons_per_atom": 1.8, "centre_eV": -1.07, "lower_mark_eV": -3.3, "upper_mark_eV": -0.2}, "In 5s": {"electrons_per_atom": 1.2, "centre_eV": -5.98, "lower_mark_eV": -6.8, "upper_mark_eV": -4.0}, "In 5p": {"electrons_per_atom": 3.0, "centre_eV": -1.93, "lower_mark_eV": -3.5, "upper_mark_eV": -0.8}, "Al 3p": {"electrons_per_atom": 2.9, "centre_eV": -1.88, "lower_mark_eV": -3.3, "upper_mark_eV": -0.8}}, "states_at_the_fermi_level_per_eV_per_atom": 0.71, "mean_states_per_eV_per_atom_in_ranges_from_the_fermi_level": {"−1.5 to 0 eV": 0.96, "−0.3 to 0 eV": 0.97, "0 to 0.3 eV": 0.63, "0 to 1.5 eV": 1.1}, "shares_at_the_fermi_level_percent": {"Sc 3d": 83, "Al 3p": 5, "In 5p": 3, "the rest": 9}, "states_at_the_fermi_level_per_eV_per_atom_of_its_element": {"Sc 3d": 0.81, "In 5s": 0.01, "In 5p": 0.2, "Al 3p": 0.19}}, "structure": {"cell": {"a": 4.708, "b": 7.562, "c": 14.042}, "sites": [["Sc", "4g", 0, 0.3011, 0], ["Sc", "4i", 0, 0, 0.1514], ["Sc", "8l", 0, 0.2155, 0.3429], ["In", "2b", 0, 0.5, 0.5], ["Al", "4j", 0.5, 0, 0.3078]], "relaxed_in": "r²SCAN", "starting_structure": "a calculated one from the Alexandria database"}, "ground_state": {"method": "r²SCAN", "program": "our DFT code", "energy_above_hull_meV_per_atom": 80, "magnetic_order": "antiferromagnetic"}, "notes_on_the_results": {"notes": ["Within 1.5 eV of the Fermi level the density of states, per eV and atom and averaged over about 0.1 eV, is highest (1.38) at +0.95 eV. Within 1.5 eV of the Fermi level it is lowest (0.61) at +0.10 eV."]}, "run_times": {"this_property": ["Our DFT code, r²SCAN single point with density of states (22 atoms, 120 k-points, 630-point k-mesh for the density of states, spin-polarised): 93 s on 16 vCPUs (AMD EPYC)."]}}